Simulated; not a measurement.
{"formula": "LaPdGaGe2", "space_group": "I-4m2", "property": "orbital make-up of the electronic states", "method": {"name": "r²SCAN, with Löwdin's projections of the states", "program": "our DFT code", "known_error": "In our tests on 61 crystals, our DFT code and VASP agreed within 0.05 eV on a centre and 1 point on a share nine times in ten, but another choice of orbitals often changes a share by 10 to 60% of itself, and typically moves a centre by 0.1 eV, or by 0.3 for an early metal's d and 0.7 for a metal's p."}, "notes": ["Our DFT code projects the states on free atoms' orbitals, made orthogonal by Löwdin's method, and our own script averages over energy, so counts and shares are approximate.", "A shell's centre is the mean energy of the middle 80% of its filled states, over all its element's atoms, and its marks are the means around their 10% and 90% points. Its count includes its share of the bonds, so a formally empty shell has one too.", "Energies are from the Fermi level, and states are counted down to −12 eV, or −17 for La 5d, Ga 4s, Ga 4p, Ge 4s and Ge 4p. A shell may have gaps between its marks, so its centre is a mean and needn't be a level. Weight in a distant band can pull a mark far out, and the centre too.", "Densities of states are of both spins, and are converged to about 5%, except beside narrow peaks and in dips. Those at the Fermi level are averaged over about 0.1 eV, so beside a steep edge they take in its tail.", "The rest of the states lies in shells that aren't named, such as most elements' outer s, or in no orbital, as between the atoms. Most metals' empty p shells aren't projected on, so their neighbours' counts and shares take in part of that weight.", "The d shell of La is wide enough to take in part of the neighbours' states, so its weight in the filled states and at the Fermi level can be too high.", "The f shell of La is empty in the free atom, so its count is mixed in from other states, and its weight in the filled states and at the Fermi level depends much on the projection."], "values": {"filled_shells": {"La 5d": {"electrons_per_atom": 2.1, "centre_eV": -2.94, "lower_mark_eV": -8.6, "upper_mark_eV": -0.7}, "La 4f": {"electrons_per_atom": 0.2, "centre_eV": -1.85, "lower_mark_eV": -5.5, "upper_mark_eV": -0.2}, "Pd 4d": {"electrons_per_atom": 9.3, "centre_eV": -3.67, "lower_mark_eV": -5.1, "upper_mark_eV": -2.1}, "Ga 4s": {"electrons_per_atom": 1.1, "centre_eV": -7.11, "lower_mark_eV": -11.1, "upper_mark_eV": -1.5}, "Ga 4p": {"electrons_per_atom": 2.0, "centre_eV": -4.73, "lower_mark_eV": -10.2, "upper_mark_eV": -1.5}, "Ge 4s": {"electrons_per_atom": 1.3, "centre_eV": -9.42, "lower_mark_eV": -11.4, "upper_mark_eV": -3.4}, "Ge 4p": {"electrons_per_atom": 2.8, "centre_eV": -3.84, "lower_mark_eV": -7.7, "upper_mark_eV": -1.2}}, "states_at_the_fermi_level_per_eV_per_atom": 0.22, "mean_states_per_eV_per_atom_in_ranges_from_the_fermi_level": {"−1.5 to 0 eV": 0.32, "−0.3 to 0 eV": 0.26, "0 to 0.3 eV": 0.34, "0 to 1.5 eV": 0.59}, "shares_at_the_fermi_level_percent": {"Ge 4p": 31, "La 5d": 21, "La 4f": 11, "Pd 4d": 10, "Ga 4s": 9, "Ga 4p": 7, "Ge 4s": 5, "the rest": 7}, "states_at_the_fermi_level_per_eV_per_atom_of_its_element": {"La 5d": 0.23, "La 4f": 0.12, "Pd 4d": 0.11, "Ga 4s": 0.095, "Ga 4p": 0.075, "Ge 4s": 0.029, "Ge 4p": 0.17}}, "structure": {"cell": {"a": 4.398, "c": 10.295}, "sites": [["La", "2a", 0, 0, 0], ["Pd", "2c", 0, 0.5, 0.25], ["Ga", "2d", 0, 0.5, 0.75], ["Ge", "4e", 0, 0, 0.3788]], "relaxed_in": "r²SCAN", "starting_structure": "a calculated one from the Alexandria database"}, "ground_state": {"method": "r²SCAN", "program": "our DFT code", "energy_above_hull_meV_per_atom": 55, "magnetic_order": "none"}, "notes_on_the_results": {"notes": ["Within 1.5 eV of the Fermi level the density of states, per eV and atom and averaged over about 0.1 eV, is highest (1.14) at the upper end of that range. Within 1.5 eV of the Fermi level it is lowest (0.22) at −0.50 eV."]}, "run_times": {"this_property": ["Our DFT code, r²SCAN single point with density of states (5 atoms, 9×9×9 k-mesh, 16×16×16 k-mesh for the density of states): 52 s on 4 vCPUs (AMD EPYC)."]}}